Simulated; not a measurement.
{"formula": "Bi4Se3S3", "space_group": "Pmc2_1", "property": "spontaneous polarisation and its reversal", "method": {"name": "r²SCAN+rVV10, with a search for a non-polar structure from which the Berry phase could be followed, at 0 K", "program": "The DFT code, with our own scripts for that search", "known_error": "The error of these figures isn't known, since our tests against measurement counted no such run."}, "notes": ["Of six far references that were found, DFT was given only the two that a learned potential, PET-OMat, chose after relaxing each itself. No value here is the potential's.", "References were sought only in the crystal's primitive cell. An antipolar order that needs a larger cell wasn't tried, and could lie far lower, even below the crystal.", "The search can miss a real ferroelectric, as in our tests it did NaNO₂, which reverses by turning its groups.", "Where a cation has a lone pair, as Pb, Bi and Sn can, r²SCAN can greatly overstate the polar distortion, as it did in PbTiO₃ and Sn₂P₂S₆.", "Spin–orbit coupling, which the path leaves out, may narrow the gap along it, and if it closes the gap the polarisation doesn't hold.", "The remaining notes are on the crystal's structure and ground state.", "Without spin–orbit coupling, the gap in r²SCAN+rVV10 of a compound of Pb, Bi or Po can be far wider than the real one, as it is in PbTe and Bi₂Te₃.", "With spin–orbit coupling a gap in r²SCAN+rVV10 is usually too narrow, so it needn't be nearer the real one than the gap without."], "caution": "Some of these results are doubtful; see the notes after them.", "values": {"spontaneous_polarisation_μC_per_cm2": null, "switching_barrier_upper_bound_meV_per_atom": null, "polar_well_depth_upper_bound_meV_per_atom": null, "ideal_switching_field_upper_bound_MV_per_cm": null}, "structure": {"cell": {"a": 4.062, "b": 11.312, "c": 11.572}, "sites": [["Bi", "2a", 0, 0.0877, 0], ["Bi", "2a", 0, 0.2911, 0.3265], ["Bi", "2b", 0.5, 0.2114, 0.6505], ["Bi", "2b", 0.5, 0.4215, 0.9702], ["Se", "2a", 0, 0.0469, 0.7099], ["Se", "2a", 0, 0.3846, 0.5433], ["Se", "2b", 0.5, 0.1177, 0.4337], ["S", "2a", 0, 0.3075, 0.8651], ["S", "2b", 0.5, 0.1991, 0.1063], ["S", "2b", 0.5, 0.4456, 0.2738]], "relaxed_in": "r²SCAN+rVV10", "starting_structure": "a calculated one from the Materials Project"}, "ground_state": {"method": "r²SCAN+rVV10", "program": "dft", "energy_above_hull_meV_per_atom": 11, "magnetic_order": "none"}, "notes_on_the_results": {"notes": ["This run failed a check, so its figures are only in these notes, as calculated, and aren't given as values. The non-polar structure that was found is so distant that, without a firm path to it, it says little of the polar well.", "No firm polarisation or barrier is given. The reference is a non-polar structure halfway to the reversed crystal, but it has no gap, or one under 0.15 eV, in r²SCAN+rVV10 (whose gaps are usually too narrow). Followed across the little gap that is left, its path gives a polarisation of 0.9 μC/cm² along −c and a barrier of 203 meV per atom, which are too unsure to be given as values. Each atom is taken straight to a nearby place of its kind in the reversed copy, so routes on which a group turns far, and most on which layers slide, aren't tried.", "Relaxed with its symmetry held, the reference has space group P2/c, and came out 203 meV per atom above the crystal.", "With its own axes and origin, it has a = 4.115 Å, b = 11.274 Å, c = 11.473 Å and beta = 90.76°, with Bi at 2e (0, 0.0342, 0.25), Bi at 2f (0.5, 0.4666, 0.25), Bi at 4g (0.2667, 0.2566, 0.5213), Se at 2a (0, 0, 0), Se at 2e (0, 0.637, 0.25), Se at 2f (0.5, 0.8649, 0.25), S at 2b (0.5, 0.5, 0) and S at 4g (0.2414, 0.2543, 0.1364).", "The search found only far references, which take a large shear, or a shift of over 1.2 Å for some atom or 0.56 Å as a root mean square. A real crystal may well not switch by so long a route."]}, "run_times": {"this_property": ["The learned potential PET-OMat, screening of polarisation-switching paths (20 atoms, 6 paths): 56 s on 4 vCPUs (AMD EPYC).", "r²SCAN+rVV10 relaxation, 5 runs (20 atoms): from 18 s (84 k-points, 2 steps) to 42 s (20 k-points, 19 steps) on 16 vCPUs (AMD EPYC), summing to 2.3 min.", "r²SCAN+rVV10 single point (20 atoms, 84 k-points): 16 s on 16 vCPUs (AMD EPYC).", "r²SCAN+rVV10 single point with band energies, 3 runs (20 atoms, 40 k-points): from 13 s (bands at 10 k-points) to 31 s (bands at 90 k-points) on 16 vCPUs (AMD EPYC), summing to 60 s.", "r²SCAN+rVV10 single point with Berry-phase polarisation, 11 runs (20 atoms, 63 k-points): 12 to 23 s each on 16 vCPUs (AMD EPYC), summing to 3.2 min.", "Together these used 1.9 vCPU-hours."]}}